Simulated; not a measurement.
{"formula": "TaCoAl2", "space_group": "P4/mmm", "property": "orbital make-up of the electronic states", "method": {"name": "r²SCAN, with Löwdin's projections of the states", "program": "our DFT code", "known_error": "In our tests on 61 crystals, our DFT code and VASP agreed within 0.05 eV on a centre and 1 point on a share nine times in ten, but another choice of orbitals often changes a share by 10 to 60% of itself, and typically moves a centre by 0.1 eV, or by 0.3 for an early metal's d and 0.7 for a metal's p."}, "notes": ["Our DFT code projects the states on free atoms' orbitals, made orthogonal by Löwdin's method, and our own script averages over energy, so counts and shares are approximate.", "A shell's centre is the mean energy of the middle 80% of its filled states, over all its element's atoms, and its marks are the means around their 10% and 90% points. Its count includes its share of the bonds, so a formally empty shell has one too.", "Energies are from the Fermi level, and states are counted down to −12 eV, or −17 for Ta 5d and Al 3p. A shell may have gaps between its marks, so its centre is a mean and needn't be a level. Weight in a distant band can pull a mark far out, and the centre too.", "Densities of states are of both spins, and are converged to about 5%, except beside narrow peaks and in dips. Those at the Fermi level are averaged over about 0.1 eV, so beside a steep edge they take in its tail.", "The rest of the states lies in shells that aren't named, such as most elements' outer s, or in no orbital, as between the atoms. Most metals' empty p shells aren't projected on, so their neighbours' counts and shares take in part of that weight.", "These states are calculated without spin–orbit coupling, which would split Ta 5d.", "The remaining notes are on the crystal's structure and ground state.", "r²SCAN puts the magnetic metals Cr, Fe and Co too low in energy beside many of their compounds, so one that has been made can seem unstable, most of all where that element is among its competing phases.", "r²SCAN can give a metal moments that are too large, or that the real one lacks, and can choose the wrong order."], "values": {"filled_shells": {"Ta 5d": {"electrons_per_atom": 4.2, "centre_eV": -2.41, "lower_mark_eV": -5.3, "upper_mark_eV": -0.7}, "Co 3d": {"electrons_per_atom": 8.1, "centre_eV": -2.01, "lower_mark_eV": -4.0, "upper_mark_eV": -0.9}, "Al 3p": {"electrons_per_atom": 2.3, "centre_eV": -4.07, "lower_mark_eV": -7.9, "upper_mark_eV": -1.3}}, "states_at_the_fermi_level_per_eV_per_atom": 0.45, "mean_states_per_eV_per_atom_in_ranges_from_the_fermi_level": {"−1.5 to 0 eV": 0.84, "−0.3 to 0 eV": 0.32, "0 to 0.3 eV": 0.37, "0 to 1.5 eV": 0.38}, "shares_at_the_fermi_level_percent": {"Ta 5d": 45, "Co 3d": 29, "Al 3p": 15, "the rest": 11}, "states_at_the_fermi_level_per_eV_per_atom_of_its_element": {"Ta 5d": 0.81, "Co 3d": 0.52, "Al 3p": 0.13}}, "structure": {"cell": {"a": 2.856, "c": 6.809}, "sites": [["Ta", "1a", 0, 0, 0], ["Co", "1b", 0, 0, 0.5], ["Al", "2h", 0.5, 0.5, 0.2979]], "relaxed_in": "r²SCAN", "starting_structure": "a calculated one from the Alexandria database"}, "ground_state": {"method": "r²SCAN", "program": "our DFT code", "energy_above_hull_meV_per_atom": 42, "magnetic_order": "antiferromagnetic"}, "notes_on_the_results": {"notes": ["Within 1.5 eV of the Fermi level the density of states, per eV and atom and averaged over about 0.1 eV, is highest (1.57) at −1.45 eV. It stays above half of that from −1.98 to −0.78 eV, which reaches beyond those 1.5 eV. Within 1.5 eV of the Fermi level it is lowest (0.25) at +0.40 eV."]}, "run_times": {"this_property": ["Our DFT code, r²SCAN single point with density of states, 2 runs (8 atoms, 2,645-point k-mesh for the density of states, spin-polarised): 15 s (432 k-points) and 27 s (1,444 k-points) on 16 vCPUs (AMD EPYC)."]}}